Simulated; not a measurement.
{"formula": "CsAuF6", "space_group": "R-3", "property": "dielectric response", "method": {"name": "r²SCAN perturbation theory, at 0 K", "program": "dft", "known_error": "In our tests against measurements, in r²SCAN, electronic permittivities under 5, in transition metals' compounds, were typically 10% off (4 crystals), and static ones under 20 were 4% off (85, mostly measured at room temperature)."}, "notes": ["The indices and the reflectance, at normal incidence, hold well below the gap and above the vibrations, and the polarisability is by Clausius and Mossotti's relation. A single permittivity is a mean over directions, and the single index and the reflectance follow from the mean electronic permittivity. The principal indices are listed lowest first, and the birefringence is their spread.", "Tensors have x along a and y in the plane of a and b, and a Born tensor is that of the atom at its site's listed position, with a row for each direction of the field.", "The listed frequencies are harmonic, at Γ and transverse, with each degenerate set given once. Stability away from Γ wasn't calculated.", "The values leave out spin–orbit coupling.", "The remaining notes are on the crystal's structure and ground state.", "In our tests on compounds of Rh, Ir, Pd, Pt or Au with oxygen or a halogen, the gap in r²SCAN was typically 30 to 50% narrower than HSE06's, which may itself be too wide.", "With spin–orbit coupling a gap in r²SCAN is usually too narrow, so it needn't be nearer the real one than the gap without."], "structure": {"cell": {"a": 7.864, "c": 7.968}, "sites": [["Cs", "3a", 0, 0, 0], ["Au", "3b", 0, 0, 0.5], ["F", "18f", 0.0496, 0.2165, 0.6411]], "relaxed_in": "r²SCAN", "starting_structure": "a calculated one from the Materials Cloud three-dimensional crystals database, as copied in the data set Massive Atomic Diversity"}, "values": {"static_permittivity": 4.41, "electronic_permittivity": 2.44, "ionic_permittivity": 1.98, "refractive_index": 1.56, "principal_refractive_indices": [1.556, 1.556, 1.571], "birefringence": 0.015, "reflectance_below_the_gap": 0.048, "electronic_polarisability_Å3_per_formula_unit": 11.0, "static_permittivity_tensor": [[4.36, 0, 0], [0, 4.36, 0], [0, 0, 4.52]], "electronic_permittivity_tensor": [[2.42, 0, 0], [0, 2.42, 0], [0, 0, 2.47]], "born_charges_e": [{"site": "Cs", "mean": 1.41, "tensor": [[1.38, -0.07, 0], [0.07, 1.38, 0], [0, 0, 1.46]]}, {"site": "Au", "mean": 2.89, "tensor": [[2.77, 0.13, 0], [-0.13, 2.77, 0], [0, 0, 3.14]]}, {"site": "F", "mean": -0.72, "tensor": [[-0.36, 0.17, 0.14], [0.19, -1.03, -0.48], [0.12, -0.49, -0.77]]}], "infrared_active_frequencies_cm-1": [65, 70, 228, 239, 265, 279, 622, 623], "permittivity_that_each_adds": [1.1, 0.57, 0.0, 0.0, 0.03, 0.03, 0.09, 0.15], "other_optical_frequencies_cm-1": [76, 77, 205, 211, 590, 595], "highest_polar_longitudinal_frequency_cm-1": 654}, "measured": ["Measured: highest zone-centre phonon 640 cm⁻¹ (powder, infrared absorption)."], "ground_state": {"method": "r²SCAN", "program": "dft", "energy_above_hull_meV_per_atom": 0, "magnetic_order": "none"}, "notes_on_the_results": {"notes": ["Of the 1.98 that the ions add to the mean permittivity, 1.10 comes from the vibration at 65 cm⁻¹ (kinetic energy 70% Cs, 19% Au and 11% F) and 0.57 from that at 70 cm⁻¹ (70% Cs, 19% Au and 11% F). The polar vibrations' mean frequency, weighted by what each adds and taken over inverse squares, is 72 cm⁻¹.", "The lowest optical vibration's kinetic energy is 70% Cs, 19% Au and 11% F, and the highest one's 82% F and 18% Au.", "The structure's symmetry forbids piezoelectricity."]}, "run_times": {"this_property": ["r²SCAN DFPT Γ-point phonons, permittivity and Born charges with their ground state (8 atoms, 5×5×5 k-mesh, further k-points of its own for the field's response): 16 s on 16 vCPUs (AMD EPYC)."]}}